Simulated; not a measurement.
{"formula": "RaFe2F7", "space_group": "P-1", "property": "effective masses", "method": {"name": "r²SCAN+U without spin–orbit coupling or phonons, as the bare bands' conductivity masses, averaged over each edge's carriers at 300 K", "program": "The DFT code and BoltzTraP2 26.3.1"}, "notes": ["A carrier's mass is the harmonic mean over directions.", "The distance to the next band is the least at one k-point, among the states within 0.1 eV of the edge.", "A density-of-states mass is that of one band with both spins which would hold as many carriers.", "The moments are held in their order, which a real crystal may have lost at 300 K. Another order, even of nearly the same energy, can halve or double a heavy mass.", "Values are capped at 50 mₑ. A heavier mass is only rough, and the interpolation's noise can make it far too light.", "These masses can depend strongly on the U, and with the same U two codes differed by a quarter in one of our tests. Real carriers in such a crystal may hop as small polarons, which are left out.", "Coordinates of k are in the reciprocal axes of the conventional cell.", "The remaining notes are on the crystal's structure and ground state.", "Nearly all the compounds of Ra from which the hull is built are copies of like elements' compounds, so a missing competing phase is likelier than usual.", "In our tests on five chlorides and bromides, the gap in r²SCAN with a U was up to 1.5 eV too narrow. We have tested no fluoride, whose gap may be several eV too narrow.", "r²SCAN+U can choose the wrong magnetic order, or give one to a crystal that really has none.", "With a U, an order of the d orbitals can distort a crystal far more than it really does."], "caution": "Some of these results are doubtful; see the notes after them.", "structure": {"cell": {"a": 5.73, "b": 7.446, "c": 7.501, "alpha": 85.24, "beta": 69.91, "gamma": 68.74}, "sites": [["Ra", "2i", 0.2434, 0.1946, 0.3254], ["Fe", "2i", 0.1196, 0.7935, 0.0793], ["Fe", "2i", 0.3921, 0.4168, 0.6998], ["F", "2i", 0.0032, 0.586, 0.1691], ["F", "2i", 0.0188, 0.9134, 0.3185], ["F", "2i", 0.2131, 0.0327, 0.9657], ["F", "2i", 0.2428, 0.6925, 0.8147], ["F", "2i", 0.2623, 0.5328, 0.4662], ["F", "2i", 0.4843, 0.6867, 0.0646], ["F", "2i", 0.4854, 0.1643, 0.5906]], "relaxed_in": "r²SCAN+U (U = 2.5 eV on Fe)", "starting_structure": "a guess, made by putting other elements into another crystal's structure, with its cell estimated from like compounds, by learned potentials and a fit to DFT's volumes"}, "values": {"electron_mass_mₑ": "over 50", "electron_masses_by_direction_mₑ": {"at 4° from a": 47, "at 5° from the normal to the ac plane": "over 50", "normal to the ab plane": "over 50"}, "electron_density_of_states_mass_mₑ": 21, "effective_density_of_conduction_states_at_300_K_per_cm3": 2.4e+21, "conduction_bottom_at": "zone-boundary point k = (0.5, 0.5, 0.5)", "distance_to_the_next_conduction_band_of_its_spin_eV": 0.0, "distance_to_the_conduction_bottom_of_the_other_spin_eV": 2.97, "hole_mass_mₑ": "over 50", "hole_masses_by_direction_mₑ": {"at 11° from [10−1]": "over 50", "at 6° from [101]": "over 50", "normal to the ac plane": "over 50"}, "hole_density_of_states_mass_mₑ": 19, "effective_density_of_valence_states_at_300_K_per_cm3": 2.1e+21, "valence_top_at": "zone-boundary point k = (0, 0, 0.5)", "distance_to_the_next_valence_band_of_its_spin_eV": 0.14, "distance_to_the_valence_top_of_the_other_spin_eV": 1.76}, "ground_state": {"method": "r²SCAN+U", "program": "dft", "energy_above_hull_meV_per_atom": 4, "magnetic_order": "ferrimagnetic"}, "notes_on_the_results": {"notes": ["Electrons, whose edge lies at the zone-boundary point k = (0.5, 0.5, 0.5): 47.1 mₑ at 4° from a, 160 at 5° from the normal to the ac plane and 1600 normal to the ab plane, with a harmonic mean of 110. Their density-of-states mass, that of one band with both spins which would hold as many carriers as all their valleys do, is 20.9 mₑ. At the edge's own wavevector, the next band of its spin lies 0.08 eV higher. Among the states within 0.1 eV of the edge, that vertical distance falls to zero. The other spin's edge lies about 2.97 eV higher.", "Holes, whose edge lies at the zone-boundary point k = (0, 0, 0.5): 120 mₑ at 11° from [10−1], 310 at 6° from [101] and 23000 normal to the ac plane, with a harmonic mean of 260. Their density-of-states mass, that of one band with both spins which would hold as many carriers as all their valleys do, is 18.9 mₑ. At the edge's own wavevector, the next band of its spin lies 0.19 eV lower. Among the states within 0.1 eV of the edge, that vertical distance falls to about 0.14 eV. The other spin's edge lies about 1.76 eV lower.", "HSE06 puts the valence top at zone-boundary point k = (0, 0.5, −0.5), so the holes' masses may differ from these.", "The gap of these bands, 0.56 eV, is well under HSE06's, 1.16, but HSE06 can overstate the gaps of such compounds, so either may be the nearer.", "The real crystal may be a metal, without these band edges.", "The remaining notes are on the crystal's structure and ground state.", "The crystal's relaxation began in space group C2/c with 20 atoms in the primitive cell, and didn't keep that symmetry."], "on_the_method": {"known_error": "We have no test on magnets or on bands as narrow as its electrons' and holes', whose masses depend strongly on the functional and the U, and whose real carriers often hop as small polarons."}}, "run_times": {"this_property": ["r²SCAN+U single point with band energies, 5 runs (20 atoms, 144 k-points, spin-polarised): from 1.8 min (bands at 2 k-points) to 5.0 min (bands at 320 k-points) on 16 vCPUs (Intel Xeon), summing to 16 min.", "BoltzTraP2, band interpolation and Boltzmann transport (20 atoms, 8 bands, 106 irreducible k-points): 5 s on 4 vCPUs (Intel Xeon).", "Together these used 4.3 vCPU-hours."]}}